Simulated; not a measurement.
{"formula": "SrScOsO6", "space_group": "P312", "property": "Mössbauer parameters", "of": {"nucleus": "189Os"}, "method": {"name": "r²SCAN", "program": "dft", "known_error": "These runs use the DFT code's usual PAW data, as the ground state did."}, "notes": ["The parameters are for atoms at rest. Velocities are for the γ ray of 36.2 keV. The coupling is eQVzz, for the ground level's tabulated quadrupole moment Q of +860 mb (Stone, IAEA, INDC(NDS)-0833, 2021).", "The hyperfine field rests on the calculated magnetic order, leaves out its orbital and dipolar parts, which can be as large, and isn't given as a value. It has hardly been tested at this nucleus, and may be several times off.", "The isomer shift is against a source of ¹⁸⁹Ir, from the density at the nucleus by a straight line that is fitted to the measured shifts of 5 sites. So few sites, none of them in an alloy, make the known error itself unsure, and three of them are complex ions, which we calculated in salts of our own choice. We haven't compared this nucleus's calculated couplings with measured ones.", "Spin–orbit coupling is left out, which can move the gradients at and beside Os. In our tests it moved some heavy elements' by next to nothing, and Bi's in Bi₂Se₃ by over half.", "The gradients are those of the magnetic state, whose order, uneven filling of the orbitals or slight distortion can give a site a gradient or an asymmetry that the structure's symmetry forbids.", "The gradient at Os depends on how its open d shell is filled, which spin–orbit coupling, left out here, can change. In our tests on four salts of Fe with nearly degenerate d orbitals, the splittings were mostly 1.6 to 3 times too large.", "The remaining notes are on the crystal's structure and ground state.", "The magnetic orders were compared without spin–orbit coupling, which is strong on Os, and can change which is lowest.", "r²SCAN can choose the wrong magnetic order, or give one to a crystal that really has none."], "caution": "The crystal's structure or ground state is in some doubt; see the notes after the results.", "structure": {"cell": {"a": 5.299, "c": 5.277}, "sites": [["Sr", "1a", 0, 0, 0], ["Sc", "1d", "1/3", "2/3", 0.5], ["Os", "1f", "2/3", "1/3", 0.5], ["O", "6l", 0.388, 0.029, 0.7028]], "relaxed_in": "r²SCAN", "starting_structure": "a calculated one from the Alexandria database"}, "values": {"sites": {"Os": {"isomer_shift_mm_per_s": -1.84, "quadrupole_coupling_mm_per_s": 10.72, "Vzz_1e21_V_per_m2": 15.1, "asymmetry": 0.07, "Vzz_axis": "towards a neighbouring O", "contact_hyperfine_field_T": null}}}, "ground_state": {"method": "r²SCAN", "program": "dft", "energy_above_hull_meV_per_atom": 47, "magnetic_order": "ferromagnetic", "kind_of_order_is_decided_in_this_method": false}, "notes_on_the_results": {"notes": ["At Os the calculation gives a contact hyperfine field of −38.4 T, counted as positive along the crystal's net spin moment.", "By Löwdin's projections in the DFT code, Os's d orbitals hold 5.45 electrons, and dxy + dx²−y² − (dxz + dyz)/2 − dz² is +0.32, with z along the axis of Vzz. These counts move charge from anions to cations, so they compare only between sites with like neighbours, and to about 0.03 electron. A positive imbalance makes Vzz more positive, but uneven p orbitals, which aren't counted, often outweigh it.", "The remaining notes are on the crystal's structure and ground state.", "The magnetic order is undecided, since the lowest states are too close to rank with confidence.", "A distortion to a lower symmetry strains the crystal by up to 0.9% and shifts atoms by up to 0.03 Å, which is averaged out in the structure that is given.", "Without a U, the gap in r²SCAN of a compound with moments on an open d shell can be several times too narrow."]}, "run_times": {"this_property": ["r²SCAN single point with electric field gradients (9 atoms, 3,328 k-points, spin-polarised): 4.7 min on 16 vCPUs (Intel Xeon).", "r²SCAN single point with electric field gradients on a coarser k-mesh as a check (9 atoms, 1,536 k-points, spin-polarised): 83 s on 16 vCPUs (Intel Xeon).", "r²SCAN single point (9 atoms, 672 k-points, spin-polarised): 1.8 min on 16 vCPUs (Intel Xeon).", "Together these used 2.1 vCPU-hours."]}}